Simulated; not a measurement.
{"property": "core-level binding energies and their shifts (XPS)", "surface": "bare NiSi(010), in the setting Pnma, whose b is the shortest axis", "species": "HBr (hydrogen bromide), adsorbed whole. Its Br is bonded to 1 Ni of the surface.", "structure_from": "r²SCAN+rVV10 in our DFT code relaxed it, after a search with a learned potential. It's the lowest structure found in which the adsorbate stays whole, but the search also met a lower product of a reaction. In that functional it lies at -0.43 eV from the clean slab and the free adsorbate.", "series": ["Core levels after adsorption of the hydrides of Ge, As, Se and Br on bare NiSi(010), in the setting Pnma, whose b is the shortest axis, changing the element", "Core levels after adsorption of the hydrogen halides on bare NiSi(010), in the setting Pnma, whose b is the shortest axis, changing the halogen", "Core levels after adsorption of HBr on bare silicides and aluminides, changing the compound"], "slab": "The slab was cut from the bulk crystal, with 5 atomic layers. The lowest 2 are held at the bulk's places. Here its cell has 40 Ni, 40 Si, Br and H in all, on 1.13 nm², which makes 0.89 of the added species per nm². This five-layer slab takes a (1×2) distortion of up to 0.5 Å, which is calculated and not a measured one, and an adsorbate can change it. The clean face is metastable, as a rearranged form of a slab of 80 atoms lies about 0.1 eV lower in r²SCAN+rVV10.", "definition": "A binding energy is the energy that takes one electron out of that atom's core shell, with the other electrons relaxed and the nuclei held, as in the main line of an X-ray photoelectron spectrum (XPS). It counts from the Fermi level. For a shift from a gas, the clean face's work function is added. A shift is this line less the other, so that a positive one is a higher binding energy. Its initial-state part is the change in the depth of the shell's Kohn–Sham level without a hole, and its final-state part is the rest, which is negative where the hole is better screened. Satellites, multiplets and vibrations are left out.", "method": "Plane-wave PAW DFT in VASP 6.6.1, in r²SCAN, RPBE and PBEsol, all on that one structure, with a cutoff of 450 eV, real-space projectors, Gaussian smearing of 0.15 eV, a shifted 3×3 mesh, and the Coulomb kernel cut off across the vacuum. The PAW files are Ni, Si_GW, Br_GW and H. Each energy is the difference of two self-consistent total energies, with and without the hole (ΔSCF). The hole is spherical and has no spin, and the rest of the core is frozen. The runs have no spin. The electron goes to the Fermi level. Our own classical correction, for a charge and its mirror image with the calculated dipole, takes out the repulsion of the hole's periodic images. Charges are Bader's, from critic2, and count the hole's own. They're only a rough guide to a shift, since a hole makes its atom's basin swell, and the border between two atoms of one element moves easily. So a species' gain of Bader electrons overstates what the hole draws from the slab, most of all where its atom is bonded to the surface. A bond here is a distance within about 0.4 Å of the sum of two covalent radii.", "scale": "The calculation gives only differences, so each functional is made to match one measured line of each element, which no shift depends on: Br 3d5/2 at 77.36 eV in HBr gas (as given by Beach, 1985); Ni 2p3/2 at 852.8 eV from the Fermi level in NiAl (as given by Hsu et al., 1988); Si 2p3/2 at 107.1 eV in SiH4 gas (our estimate from the 107.3 eV that Ozaki et al., 2016 give for Si 2p, which we take for the doublet's centre).", "known_errors": "Our lab check was on faces of metals, clean and with atoms or small molecules. r²SCAN missed 19 measured shifts of the substrate's own top atoms by 0.07 eV on average, or 20% of their mean size (RPBE by 0.06 eV and PBEsol by 0.06 eV), and by 0.1 at most, and had the right sign in 15 of the 15 of 0.2 eV or more. It missed 34 binding energies by 0.20 eV on average, or 0.05% (RPBE by 0.26 eV and PBEsol by 0.27 eV), and by 0.7 at most. In a change of those from one species or surface to another it missed by 0.29 eV, or 23% of the changes' mean size. That met our own marks. It had no case like this one, with such a species on this sort of substrate, so these values' errors may be larger. The scale of Ni is set in a metallic crystal, and carries over to other materials less well. On such scales r²SCAN's binding energies of gases were off from measurements by -0.1 to +0.1 eV for Sn, -1.2 to -0.3 eV for Ti, -1.1 to -0.3 eV for Cr, +0.3 to +0.4 eV for Fe and +0.2 to +0.9 eV for Co (at most 0.3%), and no other element was tested. A distance between such a line and another element's has that error too, and shifts between like compounds should be surer. On the molecules by which we chose the PAW files, r²SCAN's shifts differed on average from those of all-electron PySCF, whose whole core relaxes, by 0.08 eV for Br (3%; 4 molecules; 0.01 eV in the final-state part alone), 0.08 eV for Ni (8%; 3 molecules; 0.23 eV in the final-state part alone) and 0.18 eV for Si (7%; 6 molecules; 0.11 eV in the final-state part alone). In tests on Al, Cu or Ru, a line moved by 0.02 eV on average and 0.07 at most with the holes twice as far apart, at the same coverage (6 holes, in PBEsol); by 0.01 eV on average and 0.02 at most with a finer k-mesh (6 holes, in PBEsol); by 0.04 eV on average and 0.14 at most with a cutoff of 600 eV and exact projectors (6 holes, in r²SCAN). At the top of a tall species the holes' distance moved one by 0.11 eV. No thicker slab of a metal was tested. No shift of a surface species from a free molecule was checked against measurements, and such a one also has the error of the face's vacuum level. The lines are for this coverage, and include the field of the species in the other cells. In three PBEsol tests outside metals, a quarter of the coverage moved a line by 0.14 to 0.37 eV, or 14 to 27% of the species' change to the vacuum level. A line also depends on its structure: bonds 0.02 Å shorter moved one molecule's Hf 4f by 0.22 eV.", "substrate": {"about": "Its own lines are of a hole in a supercell of 96 atoms of the bulk crystal, at the slab's calculated lattice. The scales' crystals have lattices of their own, so even a pure metal's line can differ a little from the one that sets its scale.", "binding_energy_eV": {"Ni 2p3/2": {"r²SCAN": 853.74, "RPBE": 853.68, "PBEsol": 853.66}, "Si 2p3/2": {"r²SCAN": 99.57, "RPBE": 99.68, "PBEsol": 99.77}}, "clean_face's_work_function_eV": {"r²SCAN": 4.72, "RPBE": 4.54, "PBEsol": 4.73}, "work_function_with_the_species_in_r²SCAN_eV": 4.29}, "lines": [{"line": "Br 3d5/2", "atom": "Br1", "which_is": "Br in HBr, bonded to H, and to Ni of the surface", "atoms_like_it_with_itself": 1, "bond_lengths_ang": {"H": [1.43], "surface Ni": [2.58]}, "height_over_the_clean_face's_outermost_heavy_atom_ang": 2.6, "binding_energy_eV": {"r²SCAN": 70.75, "RPBE": 70.69, "PBEsol": 70.66}, "shifts": [{"from": "free HBr's Br bonded to H", "eV": {"r²SCAN": -1.89, "RPBE": -2.13, "PBEsol": -1.97}, "initial-state_part_in_r²SCAN_eV": 1.32, "final-state_part_in_r²SCAN_eV": -3.21}], "in_r²SCAN": {"bader_charge_without_and_with_the_hole_e": [-0.11, 0.24], "species'_gain_of_bader_electrons_with_the_hole": 0.64, "correction_for_the_hole's_images_already_included_eV": -0.01}}, {"line": "Ni 2p3/2", "atom": "Ni2", "which_is": "surface Ni bonded to 4 Si, and to Br of the species", "atoms_like_it_with_itself": 1, "bond_lengths_ang": {"Si": [2.23, 2.26, 2.3, 2.36], "species Br": [2.58]}, "height_over_the_clean_face's_outermost_heavy_atom_ang": 0.2, "binding_energy_eV": {"r²SCAN": 852.88, "RPBE": 852.85, "PBEsol": 852.85}, "shifts": [{"from": "the substrate's own line", "eV": {"r²SCAN": -0.86, "RPBE": -0.83, "PBEsol": -0.82}, "initial-state_part_in_r²SCAN_eV": -0.86, "final-state_part_in_r²SCAN_eV": 0.0}], "in_r²SCAN": {"bader_charge_without_and_with_the_hole_e": [-0.41, -0.02], "correction_for_the_hole's_images_already_included_eV": 0.0}}], "agreement_of_the_functionals": {"shifts_whose_sign_they_agree_on": 2, "shifts_whose_sign_they_disagree_on": 0, "their_mean_span": "0.14 eV, or 10% of the shifts' mean size"}, "clean_face's_top_atoms'_binding_energies_in_r²SCAN_eV": ["Ni bonded to 4 Si, 0.0 Å deep: 852.90", "Ni bonded to 5 Si, 0.1 Å deep: 852.82", "Ni bonded to 6 Si, 1.4 Å deep: 853.49", "Ni bonded to 6 Si, 2.0 Å deep: 853.55"], "structure": {"about": "In Å, with z along the outward normal. The atoms with lines are numbered, and the rest of the species and the slab's nearest atoms follow.", "cell_ang": [[10.179, 0.0, 0.0], [0.0, 11.095, 0.0], [0.0, 0.0, 20.0]], "atoms": ["Br1 0.00 0.00 0.00", "Ni2 0.72 0.62 -2.40", "H 1.21 -0.38 0.67", "Si 1.67 1.53 -4.20", "Si 2.43 -0.84 -2.60", "Si -0.71 -0.26 -3.97", "Si -0.02 2.86 -2.59", "Ni -1.80 1.33 -2.66", "Ni 3.31 1.31 -2.65", "Ni 0.84 -1.95 -3.95", "Ni 0.77 0.12 -5.81"]}, "run_times": ["the ground state of a slab in VASP, in PBEsol and then RPBE and then r²SCAN (82 atoms): 957 s on 16 vCPUs (AMD EPYC).", "a core hole of a slab in VASP, in PBEsol and then RPBE and then r²SCAN, 2 runs (82 atoms): 879 to 1,383 s each on 16 vCPUs (AMD EPYC)."]}